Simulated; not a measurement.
{"formula": "Sc3Ir2PdSn3", "space_group": "P-62m", "property": "optical response and colour of a metal", "method": {"name": "r²SCAN", "program": "dft", "known_error": "In our tests on 21 metals, its reflectance near 633 nm missed the measured one by 4 percentage points in the median, but by 19 to 28 in copper, TiN and AuAl₂, and in an earlier test by 38 in VN."}, "notes": ["The spectrum is that of independent particles, without local fields or spin–orbit coupling. The free electrons' damping isn't calculated, but taken as 0.1 eV. The transitions between bands are smeared by 0.1 eV, and their lifetimes, which would smooth peaks and dips, are left out.", "A reflectance is a flat surface's at normal incidence, and the colour is that of its mirror reflection in daylight. They and ε are means over polarisations. The film is free-standing and has that mean ε, and the sunlight is AM1.5G. The sphere is far smaller than the wavelength, and a value for a range is a mean over photon energy. The dip is the lowest clear local minimum from 390 to 750 nm, and its place is only rough.", "The lowest plasmon is taken as the first energy at which ε₁ rises through zero with an ε₂ under 2, or under 5 if that zero is sharp. The strongest peak of energy loss can lie far higher. Over 8 eV ε₁ often grazes zero, so the plasmon can be many eV wide, and another zero could have counted. Its energy hasn't been tested against measurement."], "structure": {"cell": {"a": 7.629, "c": 3.343}, "sites": [["Sc", "3f", 0.3922, 0, 0], ["Ir", "2d", "1/3", "2/3", 0.5], ["Pd", "1a", 0, 0, 0], ["Sn", "3g", 0.7175, 0, 0.5]], "relaxed_in": "r²SCAN", "starting_structure": "a calculated one from the Open Quantum Materials Database"}, "values": {"unscreened_plasma_energy_of_free_electrons_eV": 2.35, "least_unscreened_plasma_energy_over_polarisations_eV": 1.43, "polarisation_of_plasmon_and_onset": "along c", "lowest_plasmon_eV": 13.36, "interband_onset_eV": null, "reflectance_percent": {"450 nm": 47, "550 nm": 47, "633 nm": 48, "650 nm": 49}, "permittivity_at_633_nm": {"ε1": 8.0, "ε2": 18}, "dip_in_reflectance": {"wavelength_nm": 490, "reflectance_percent": 46}, "interband_ε2": {"0.5 eV": 43, "0.75 eV": 18, "1 eV": 12, "1.25 eV": 28, "1.5 eV": 24, "2 eV": 17, "3 eV": 20, "5 eV": 10}, "colour_CIELAB": {"L*": 74, "a*": 1, "b*": 0, "C*": 1}, "sunlight_absorbed_by_an_opaque_piece_percent": 48, "daylight_through_a_10_nm_film_percent": 24, "width_of_hyperbolic_range_eV": 0.0, "absorption_of_a_small_sphere_in_water_um2_per_um3": {"400 to 700 nm": 11, "700 to 1350 nm": 4.1}, "mean_interband_ε2_from_800_to_2500_nm": 23}, "ground_state": {"method": "r²SCAN", "program": "dft", "energy_above_hull_meV_per_atom": 0, "magnetic_order": "none"}, "notes_on_the_results": {"notes": ["The free electrons' plasma energy is 2.35 eV (1.4 across c and 3.5 along c). The plasmon is given for light polarised along c, where the crystal conducts best. That polarisation's ε₁ first rises through zero at 1.80 eV, but with an ε₂ of 17 that is too damped to count as a plasmon. The lowest zero that is sharp, or has little loss, is the plasmon at 13.36 eV.", "Up to 8 eV, the mean ε₂ of the transitions between bands has a local peak of 28 at 1.4 eV. For light polarised along c, the ε₂ of the transitions between bands is already over 1 at 0.3 eV, the lowest energy that is looked at, so no onset is given. A clear window, in which it stays under 1 just above the plasmon, is looked for only where the plasmon lies under 5 eV.", "At 633 nm, by axis, ε is 12 + 19i across c and −0.15 + 15i along c.", "The absorption of a small sphere of it in water has no strong, clear peak between 0.5 and 5 eV, but rises to 52 μm² per μm³ by 5 eV. The sphere's plasmon needs ε₁ near −3.5 and a small ε₂.", "From 0.3 eV, the lowest energy that is looked at, to 1.79 eV, ε₁ is negative for one polarisation and positive for another, and that is the widest of several such stretches. But to count as hyperbolic it has to be larger in size than ε₂ in both, and no such range is 0.05 eV wide. Within that stretch it comes nearest at 0.80 eV, where ε is 25 + 3.9i across c and −38 + 41i along c."]}, "run_times": {"this_property": ["r²SCAN single point with independent-particle optics (9 atoms, 468 k-points, 144 bands, k·p interpolation between the k-points): 2.4 min on 4 vCPUs (AMD EPYC)."]}}